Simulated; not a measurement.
{"formula": "Sr9Cu2Zn4O14", "space_group": "C2/m", "property": "doping limits", "method": {"name": "r²SCAN supercells of the charged native defects, at one k-point, corrected for their size, and set against HSE06's band edges", "program": "VASP 6.6.1, with our DFT code for the band edges and the permittivity, and pydefect 0.10.1 for the correction", "known_error": "Where two crystals' limits differed by 0.75 eV or more, the one with the lower value had reached the higher measured carrier density in 26 of 26 p-type pairs, mostly against three oxides, and 36 of 47 n-type ones, and in wide gaps the limits can be too hopeful by 0.7 eV or more."}, "notes": ["A limit is the Fermi level at which the first of these native defects costs nothing, and says nothing of whether a dopant dissolves or is shallow.", "The remaining notes are on the crystal's structure and ground state.", "r²SCAN binds monovalent Cu in oxides too weakly against divalent Cu and the metal, by about 0.1 eV for each Cu atom in our test against measurement. So it makes Cu₂O unstable against CuO and Cu, though the real one is stable.", "r²SCAN puts Cu's and Ag's filled d levels too high, so such a compound's gap is typically 0.8 to 1.5 eV too narrow, and can close."], "caution": "Some of these results are doubtful; see the notes after them.", "structure": {"cell": {"a": 22.109, "b": 3.614, "c": 11.298, "beta": 98.62}, "sites": [["Sr", "2a", 0, 0, 0], ["Sr", "4i", 0.0096, 0, 0.3087], ["Sr", "4i", 0.1866, 0, 0.3977], ["Sr", "4i", 0.1862, 0, 0.7251], ["Sr", "4i", 0.1934, 0, 0.0703], ["Cu", "4i", 0.3933, 0, 0.1238], ["Zn", "4i", 0.3899, 0, 0.7972], ["Zn", "4i", 0.3975, 0, 0.4616], ["O", "4i", 0.0811, 0, 0.5906], ["O", "4i", 0.0936, 0, 0.1437], ["O", "4i", 0.2974, 0, 0.7689], ["O", "4i", 0.3033, 0, 0.4297], ["O", "4i", 0.3095, 0, 0.0986], ["O", "4i", 0.4114, 0, 0.6355], ["O", "4i", 0.4748, 0, 0.1497]], "relaxed_in": "r²SCAN", "starting_structure": "a measured one from the Crystallography Open Database"}, "values": {"host_band_gap_eV": 3.63, "p_type_limit_above_valence_band_eV": 0.75, "n_type_limit_below_conduction_band_eV": 1.01, "growth_for_these_limits": "the only one that competing phases leave"}, "ground_state": {"method": "r²SCAN", "program": "our DFT code", "energy_above_hull_meV_per_atom": 2, "magnetic_order": "none"}, "notes_on_the_results": {"notes": ["The limits are from vacancies of Sr, Cu, Zn and O; interstitial Sr, Cu, Zn and O; the antisites O on Sr, O on Cu, O on Zn, Sr on O, Sr on Cu, Cu on O, Zn on O, Zn on Cu, Cu on Sr and Cu on Zn. Of the sites of Sr and O, only three each were calculated. Net charges are in brackets, with any spin. With its electrons paired, each is taken at its usual charges, or, if it has none, at growing charges of both signs, up to one that is too great for it, and beyond 4 only as far as its ions' full charges lead. Unpaired electrons are tried where one of those states has a level for them. A listed state needn't be the defect's stable one anywhere in the gap, and at a high charge may include carriers that the host traps beside it. The supercell has 87 atoms, and its images lie 10.8 Å apart. There, at one mean-value k-point, away from Γ, VASP relaxed 152 defect structures with PBEsol, and then, with r²SCAN, each defect's best at each charge that it held. A relaxation stops, often at its first step in the second functional, once it is predicted to gain under 4 meV more in the first or 8 meV in the second, and that gain is counted. One that runs out of steps may have up to 50 meV left. The size correction (after Kumagai and Oba) uses a static permittivity of 12.0 to 13.2 by axis.", "Aligned by the mean electrostatic potential, HSE06's valence-band top lies 1.03 eV below r²SCAN's, and its conduction-band bottom 0.26 eV above r²SCAN's, whose gap is 2.34 eV with the supercell's settings. HSE06 can make a gap this wide too narrow, and both limits too hopeful. In our tests the limits were up to 0.7 eV too hopeful in main-group oxides and nitrides, and the gaps fell shortest in salts, while those of titanates and a tantalate were about right. The chemical potentials are bounded by the crystal's competing phases, calculated in our DFT code with r²SCAN at 0 K, and by O₂ at 1000 K and 1 bar, with free energies from CODATA and the NIST-JANAF tables. Any lower form of its own formula is ignored. These energies put the crystal 2 meV per atom above its competing phases of other formulas, which is within the functional's error, so it is taken as level with them, which narrows the chemical potentials' range or fixes them.", "p-type limit: 0.75 eV, counted from the valence-band top into the gap. With the Fermi level there, Zn on Cu (+) costs nothing. This is with chemical potentials, counted from the elements at 0 K, of −3.95 eV for Sr, 0.00 eV for Cu, −1.34 eV for Zn and −2.00 eV for O, in equilibrium with elemental Cu, solid SrO from the Materials Project, solid Sr₂CuO₃ from the Materials Project and solid SrZnO₂ from the Materials Project.", "In that growth, with the Fermi level at the valence-band top, the formation energies, in the order in which the donors would pin it, are −0.75 eV for Zn on Cu (+), −1.30 eV for the O vacancy (2+), −0.59 eV for interstitial Zn (2+), −1.11 eV for Zn on O (4+), −0.58 eV for Cu on O (3+), −0.15 eV for interstitial Cu (+), 0.06 eV for Zn on O (3+, spin 1/2), 0.18 eV for interstitial Sr (2+), 0.40 eV for Cu on O (2+, spin 1/2), 0.84 eV for Sr on O (4+), 0.84 eV for Zn on O (2+), 1.43 eV for Sr on O (3+, spin 1/2), 0.49 eV for the O vacancy (+, spin 1/2), 0.87 eV for Sr on Cu (+), 2.98 eV for Sr on O (2+), 1.59 eV for Cu on O (+), 2.64 eV for interstitial Zn (+, spin 1/2), 3.45 eV for Zn on O (+, spin 1/2) and 5.83 eV for Sr on O (+, spin 1/2). Zn on Cu (+) has 2 O at 1.75 to 1.79 Å, where Cu had 2 O at 1.78 to 1.83 Å.", "n-type limit: 1.01 eV, counted from the conduction-band bottom into the gap. With the Fermi level there, interstitial O (2−) costs nothing. This is in the same growth.", "In that growth, with the Fermi level at the conduction-band bottom, the formation energies, in the order in which the acceptors would pin it, are −2.01 eV for interstitial O (2−), −1.73 eV for the Sr vacancy (2−), −0.80 eV for Cu on Zn (−), −1.34 eV for the Zn vacancy (2−), −0.58 eV for the Cu vacancy (−), −1.54 eV for O on Sr (4−), −1.15 eV for O on Sr (3−, spin 1/2), −1.08 eV for O on Cu (3−), −0.32 eV for Cu on Sr (−), −0.85 eV for O on Zn (3−, spin 1/2), −0.70 eV for O on Zn (4−), 0.05 eV for O on Sr (2−), 0.03 eV for interstitial O (−, spin 1/2), 0.21 eV for O on Cu (2−, spin 1/2), 0.68 eV for O on Zn (2−), 1.27 eV for O on Cu (−), 5.95 eV for Cu on O (3−), 4.95 eV for Cu on O (2−, spin 1/2), 5.89 eV for Zn on O (2−), 3.80 eV for Cu on O (−) and 5.57 eV for Zn on O (−, spin 1/2). Where a defect costs more at a greater charge, by these energies it never takes that charge with the Fermi level in the gap. For a lower form of O on Zn (4−) there is only a rough estimate from PBEsol, by which it would pin the Fermi level later. Interstitial O (2−) has 2 Zn at 1.99 Å and 4 Sr at 2.66 Å.", "O on Sr (2+), O on Sr (+), O on Cu (+), O on Zn (2+), O on Zn (+), Cu on O (4+) and the Sr vacancy (−) are left out, since each doesn't hold that charge here, and takes electrons from the valence band or from distant atoms. Sr on O (2−), Sr on O (−), Zn on O (4−) and Zn on O (3−) are left out, since each doesn't hold that charge here, and gives electrons to the conduction band or to distant atoms. Whether a defect holds a charge was tested only in PBEsol or r²SCAN, so a state that is left out might be held with the Fermi level between r²SCAN's band edge and HSE06's. The p-type limit lies beyond r²SCAN's own band edge, so such a state could pin the Fermi level sooner. A hole or an electron in a wide orbital that is made of a band's own states is taken to move with that band's edge from r²SCAN to HSE06. The formation energies above include that change, which is 0.26 eV for interstitial Zn (+, spin 1/2) and 0.53 eV for Cu on O (3−)."]}, "run_times": {"this_property": ["Our DFT code, r²SCAN single point (29 atoms, 40 k-points): 28 s on 4 vCPUs (AMD EPYC).", "Our DFT code, HSE06 single point with band energies (29 atoms, 40 k-points, bands at 2 k-points): 4.3 min on 32 vCPUs (AMD EPYC).", "Our DFT code, r²SCAN single point with band energies (29 atoms, 60 k-points, bands at 4 k-points): 11 s on 16 vCPUs (AMD EPYC).", "Our DFT code, r²SCAN DFPT Γ-point phonons, permittivity and Born charges with their ground state (29 atoms, 40 k-points, further k-points of its own for the field's response): 3.1 min on 16 vCPUs (AMD EPYC).", "pydefect, finite-size charge corrections, 192 runs: 2 to 4 s each on 4 vCPUs, summing to 7.5 min.", "Its runs, timed or not, include those on the perfect crystal, and any on an element, but not those behind its hull of competing phases."]}}